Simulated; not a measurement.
{"formula": "BeF2", "space_group": "P3_121", "property": "band gap under pressure", "method": {"name": "r²SCAN, from cells of slightly less and more volume with the shape and atoms relaxed, at 0 K", "program": "dft", "known_error": "In our tests of r²SCAN on nine mostly stiff crystals without moments, the gap's dE/d ln V was on average 1.0 eV from the measured one and its dE/dP 7 meV per GPa, though a soft crystal's error per GPa can be many times that."}, "notes": ["The remaining notes are on the crystal's structure and ground state.", "The gap of a halide in r²SCAN is typically 25 to 35% too narrow, by our tests."], "values": {"gap_slope_with_pressure_meV_per_GPa": 165, "gap_slope_with_log_volume_eV": -4.0, "least_direct_gap_slope_with_log_volume_eV": -3.45, "hydrostatic_bulk_modulus_GPa": 24.3}, "measured": ["Measured on BeF2 (amorphous): bulk modulus 19 GPa (adiabatic)."], "structure": {"cell": {"a": 4.68, "c": 5.139}, "sites": [["Be", "3a", 0.4631, 0, "1/3"], ["F", "6c", 0.1339, 0.7213, 0.4441]], "relaxed_in": "r²SCAN", "starting_structure": "a measured one from the Crystallography Open Database"}, "ground_state": {"method": "r²SCAN", "program": "dft", "energy_above_hull_meV_per_atom": 0, "band_gap_eV": 9.43, "magnetic_order": "none"}, "notes_on_the_results": {"notes": ["With 2% less and more volume (steps of 0.02 in ln V), and the shape and atoms relaxed, the pressure changes by +0.52 and −0.45 GPa, which is a bulk modulus of 24.3 GPa. Each 1% of volume changes a by 0.36% and c by 0.27%.", "The r²SCAN gap changes by +81 meV when squeezed and by −79 meV when stretched, so dE/d ln V is −4.00 eV and dE/dP is 164.6 meV per GPa.", "The least direct gap changes by +70 meV when squeezed and by −68 meV when stretched, so its dE/d ln V is −3.45 eV and its dE/dP is 142.3 meV per GPa."]}, "run_times": {"this_property": ["r²SCAN relaxation in a fixed cell, 5 runs (9 atoms, 486 k-points): from 5 s (1 step) to 8 s (4 steps) on 16 vCPUs (AMD EPYC), summing to 34 s.", "r²SCAN single point with band energies, 3 runs (9 atoms, 5×5×5 k-mesh): from 7 s (bands at 55 k-points) to 7 s (bands at 40 k-points) on 4 vCPUs (AMD EPYC), summing to 21 s.", "Together these used 10 vCPU-minutes."]}}